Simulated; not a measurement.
{"formula": "MnCo4Ge6", "space_group": "I-42m", "property": "orbital make-up of the electronic states", "method": {"name": "r²SCAN, with Löwdin's projections of the states", "program": "our DFT code", "known_error": "In our tests on 61 crystals, our DFT code and VASP agreed within 0.05 eV on a centre and 1 point on a share nine times in ten, but another choice of orbitals often changes a share by 10 to 60% of itself, and typically moves a centre by 0.1 eV, or by 0.3 for an early metal's d and 0.7 for a metal's p."}, "notes": ["Our DFT code projects the states on free atoms' orbitals, made orthogonal by Löwdin's method, and our own script averages over energy, so counts and shares are approximate.", "A shell's centre is the mean energy of the middle 80% of its filled states, over all its element's atoms, and its marks are the means around their 10% and 90% points. Its count includes its share of the bonds, so a formally empty shell has one too.", "Energies are from the Fermi level, and states are counted down to −12 eV, or −17 for Ge 4s and Ge 4p. A shell may have gaps between its marks, so its centre is a mean and needn't be a level. Weight in a distant band can pull a mark far out, and the centre too.", "Densities of states are of both spins, and are converged to about 5%, except beside narrow peaks and in dips. Those at the Fermi level are averaged over about 0.1 eV, so beside a steep edge they take in its tail.", "The rest of the states lies in shells that aren't named, such as most elements' outer s, or in no orbital, as between the atoms. Most metals' empty p shells aren't projected on, so their neighbours' counts and shares take in part of that weight.", "The remaining notes are on the crystal's structure and ground state.", "r²SCAN puts the magnetic metals Cr, Fe and Co too low in energy beside many of their compounds, so one that has been made can seem unstable, most of all where that element is among its competing phases.", "r²SCAN can give a metal moments that are too large, or that the real one lacks, and can choose the wrong order."], "caution": "The crystal's structure or ground state is in some doubt; see the notes after the results.", "structure": {"cell": {"a": 6.077, "c": 8.584}, "sites": [["Mn", "2a", 0, 0, 0], ["Co", "8i", 0.1829, 0.1829, 0.4226], ["Ge", "4c", 0, 0.5, 0], ["Ge", "8i", 0.1628, 0.1628, 0.7082]], "relaxed_in": "r²SCAN", "starting_structure": "a calculated one from the Alexandria database"}, "values": {"filled_shells": {"Mn 3d": {"electrons_per_atom": 5.4, "centre_eV": -3.69, "lower_mark_eV": -4.9, "upper_mark_eV": -1.9}, "Co 3d": {"electrons_per_atom": 8.1, "centre_eV": -2.27, "lower_mark_eV": -4.4, "upper_mark_eV": -1.1}, "Ge 4s": {"electrons_per_atom": 1.5, "centre_eV": -9.16, "lower_mark_eV": -11.9, "upper_mark_eV": -4.1}, "Ge 4p": {"electrons_per_atom": 2.8, "centre_eV": -4.22, "lower_mark_eV": -8.9, "upper_mark_eV": -1.5}}, "states_at_the_fermi_level_per_eV_per_atom": 0.28, "mean_states_per_eV_per_atom_in_ranges_from_the_fermi_level": {"−1.5 to 0 eV": 0.6, "−0.3 to 0 eV": 0.27, "0 to 0.3 eV": 0.35, "0 to 1.5 eV": 0.51}, "shares_at_the_fermi_level_percent": {"Co 3d": 59, "Ge 4p": 28, "Mn 3d": 4, "Ge 4s": 4, "the rest": 5}, "states_at_the_fermi_level_per_eV_per_atom_of_its_element": {"Mn 3d": 0.13, "Co 3d": 0.45, "Ge 4s": 0.022, "Ge 4p": 0.14}}, "ground_state": {"method": "r²SCAN", "program": "our DFT code", "energy_above_hull_meV_per_atom": 66, "magnetic_order": "ferromagnetic", "kind_of_order_is_decided_in_this_method": false}, "notes_on_the_results": {"notes": ["Within 1.5 eV of the Fermi level the density of states, per eV and atom and averaged over about 0.1 eV, is highest (1.80) at −1.45 eV. It stays above half of that from −2.93 to −1.23 eV, which reaches beyond those 1.5 eV. Within 1.5 eV of the Fermi level it is lowest (0.25) at −0.70 eV.", "The remaining notes are on the crystal's structure and ground state.", "The magnetic order is undecided, since the lowest states are too close to rank with confidence."]}, "run_times": {"this_property": ["Our DFT code, r²SCAN single point with density of states (11 atoms, 8×8×8 k-mesh, 15×15×15 k-mesh for the density of states, spin-polarised): 1.7 min on 16 vCPUs (AMD EPYC)."]}}